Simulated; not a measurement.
{"formula": "Rh8Ir2Pt", "space_group": "C2/m", "property": "Mössbauer parameters", "of": {"nucleus": "193Ir"}, "method": {"name": "r²SCAN", "program": "dft", "known_error": "These runs use's own PAW data, which differ from the ground state's."}, "notes": ["Spin–orbit coupling is left out, which can move the gradients at and beside Ir and Pt. In our tests it moved some heavy elements' by next to nothing, and Bi's in Bi₂Se₃ by over half."], "values": {"sites": {"Ir": {"isomer_shift_mm_per_s": 0.68, "quadrupole_splitting_mm_per_s": -0.1, "Vzz_1e21_V_per_m2": -0.67, "asymmetry": 0.18, "Vzz_axis": "at 20° to its shortest bond (to Rh)"}}}, "structure": {"cell": {"a": 13.781, "b": 3.816, "c": 6.041, "beta": 105.16}, "sites": [["Rh", "4i", 0.0921, 0, 0.4591], ["Rh", "4i", 0.1832, 0, 0.9096], ["Rh", "4i", 0.362, 0, 0.8126], ["Rh", "4i", 0.4527, 0, 0.2745], ["Ir", "4i", 0.2719, 0, 0.3637], ["Pt", "2a", 0, 0, 0]], "relaxed_in": "r²SCAN", "starting_structure": "a calculated one from the Alexandria database"}, "ground_state": {"method": "r²SCAN", "program": "dft", "energy_above_hull_meV_per_atom": 1, "magnetic_order": "none"}, "notes_on_the_results": {"notes": ["The parameters are for atoms at rest. Velocities are for the γ ray of 73 keV. The splitting has the sign of eQVzz, for the ground level's tabulated quadrupole moment Q of +751 mb (Stone, IAEA, INDC(NDS)-0833, 2021).", "At Ir, a coarser mesh of k-points changes the quadrupole splitting by 0.01 mm/s.", "By Löwdin's projections in the DFT code, Ir's d orbitals hold 7.80 electrons, and dxy + dx²−y² − (dxz + dyz)/2 − dz² is 0.00, with z along the axis of Vzz. These counts move charge from anions to cations, so they compare only between sites with like neighbours, and to about 0.03 electron. A positive imbalance makes Vzz more positive, but uneven p orbitals, which aren't counted, often outweigh it.", "The isomer shift is against Ir metal, from the density at the nucleus by a straight line that is fitted to the measured shifts of 7 sites. So few sites make the known error itself unsure, and five of them are complex ions, which we calculated in salts of our own choice."]}, "run_times": {"this_property": ["r²SCAN single point with electric field gradients (11 atoms, 1,344 k-points): 68 s on 16 vCPUs (Intel Xeon).", "r²SCAN single point with electric field gradients on a coarser k-mesh as a check (11 atoms, 600 k-points): 59 s on 4 vCPUs (Intel Xeon).", "r²SCAN single point (11 atoms, 600 k-points): 22 s on 16 vCPUs (Intel Xeon).", "Together these used 28 vCPU-minutes."]}}